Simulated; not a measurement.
{"formula": "CaBiCuSe3", "space_group": "P2_1/m", "property": "spin–orbit splittings at the band edges", "method": {"name": "r²SCAN with spin–orbit coupling", "program": "dft", "known_error": "In our tests on 11 semiconductors with no atom heavier than tellurium, r²SCAN's split-off energies were typically 5% under the measured ones (in Carrier and Wei, arXiv:cond-mat/0403409), while its gaps are usually too narrow, and its spin splittings have had only one test against measurement (Sakano et al., arXiv:1205.3005)."}, "notes": ["The bands, and so the gap, were made self-consistent with spin–orbit coupling, with no atom moved.", "The crystal has an inversion, which with time reversal keeps every level twofold, so no band's spins are split.", "Coordinates of k are in the reciprocal axes of the conventional cell.", "The remaining notes are on the crystal's structure and ground state.", "The ground state's two gaps alone don't show whether spin–orbit coupling has inverted the bands.", "r²SCAN+rVV10 puts Cu's and Ag's filled d levels too high, so such a compound's gap is typically 0.6 to 1.1 eV too narrow, and can close.", "With spin–orbit coupling a gap in r²SCAN+rVV10 is usually too narrow, unless the bands are inverted, so it needn't be nearer the real one than the gap without."], "caution": "Some of these results are doubtful; see the notes after them.", "structure": {"cell": {"a": 8.472, "b": 4.018, "c": 8.852, "beta": 101.45}, "sites": [["Ca", "2e", 0.1722, 0.25, 0.2413], ["Bi", "2e", 0.6664, 0.25, 0.1666], ["Cu", "2e", 0.0737, 0.25, 0.5738], ["Se", "2e", 0.0946, 0.25, 0.8675], ["Se", "2e", 0.585, 0.25, 0.8296], ["Se", "2e", 0.7773, 0.25, 0.4981]], "relaxed_in": "r²SCAN+rVV10", "starting_structure": "a calculated one from the Alexandria database"}, "values": {"r²SCAN_gap_without_the_coupling_eV": 1.14, "r²SCAN_gap_with_the_coupling_eV": 0.43, "valence_top_at": "zone-boundary point k = (0, 0, 0.5)", "conduction_bottom_at": "near k = (0.5, 0, −0.33)", "valence_spin_splitting_meV": 0, "valence_spin_splitting_coefficient_α_eV_Å": 0, "conduction_spin_splitting_meV": 0, "conduction_spin_splitting_coefficient_α_eV_Å": 0}, "ground_state": {"method": "r²SCAN+rVV10", "program": "dft", "energy_above_hull_meV_per_atom": 60, "magnetic_order": "none"}, "notes_on_the_results": {"notes": ["In so narrow a gap the coupling may have inverted the bands, which this calculation doesn't check.", "Without the coupling, neither edge is a threefold level that lies clear of the other bands, so no split-off energy is given."]}, "run_times": {"this_property": ["r²SCAN single point, 2 runs (12 atoms): 10 s (36 k-points) and 20 s (144 k-points) on 4 vCPUs (AMD EPYC).", "r²SCAN single point with band energies (12 atoms, 36 k-points, bands at 93 k-points): 13 s on 16 vCPUs (AMD EPYC).", "r²SCAN single point with band energies, 2 runs (12 atoms, 36 k-points): 15 s (bands at 11 k-points) and 28 s (bands at 44 k-points) on 4 vCPUs (AMD EPYC).", "r²SCAN+SOC single point with band energies (12 atoms, 36 k-points, with a search for the band edges over many further k-points): 21 s on 16 vCPUs (AMD EPYC).", "Together these used 14 vCPU-minutes."]}}